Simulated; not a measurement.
{"formula": "Y2PdCu3Ga4", "space_group": "P-4m2", "property": "relaxed structure and formation energy", "method": {"name": "r²SCAN", "program": "dft", "known_error": "On alloys and other crystals with few anions or none in our tests, it missed measured formation enthalpies by 0.05 eV per atom and volumes by 1.5% on average. Its competing phases and elements may have used any of our builds. Put on one zero, their energies agreed within 0.13 meV per atom in nine of ten, but about one magnetic run in fifty ended in another state."}, "notes": ["A learned potential took the relaxation's first steps, and DFT finished it. No distortion of lower symmetry was looked for, except any that an order of spins or orbitals brings, so the crystal may be unstable against one.", "The hull is built from a list of measured and predicted phases of these elements, in the same method. Most of those were relaxed by a learned potential and then loosely by DFT, which in a few left the potential's cell as it was.", "In our tests the cohesive energies of 22 transition metals missed by 0.4 eV per atom on average, and a compound carries its elements' errors in proportion.", "The states at the Fermi level are averaged over about 0.1 eV.", "A label such as Cu1 counts that element's sites, in the structure's order.", "The formation energy is relative to hcp Y (ferromagnetic in r²SCAN, unlike the real metal; the moments lower that metal by about 40 meV per Y atom), fcc Pd (ferromagnetic in r²SCAN, unlike the real metal; the moments lower that metal by about 10 meV per Pd atom), fcc Cu and α-Ga.", "Our list of phases has no other structure of this formula, so none was compared."], "structure": {"cell": {"a": 4.09, "c": 10.239}, "sites": [["Y", "2g", 0, 0.5, 0.2544], ["Pd", "1a", 0, 0, 0], ["Cu", "1b", 0.5, 0.5, 0], ["Cu", "2g", 0, 0.5, 0.6324], ["Ga", "1c", 0.5, 0.5, 0.5], ["Ga", "1d", 0, 0, 0.5], ["Ga", "2g", 0, 0.5, 0.8641]], "relaxed_in": "r²SCAN", "before_relaxation": {"source": "a calculated one from the Alexandria database", "space_group": "P-4m2", "cell": {"a": 4.136, "c": 10.311}, "sites": [["Y", "2g", 0, 0.5, 0.2535], ["Pd", "1a", 0, 0, 0], ["Cu", "1b", 0.5, 0.5, 0], ["Cu", "2g", 0, 0.5, 0.6332], ["Ga", "1c", 0.5, 0.5, 0.5], ["Ga", "1d", 0, 0, 0.5], ["Ga", "2g", 0, 0.5, 0.8641]]}}, "values": {"formation_energy_eV_per_atom": -0.572, "energy_above_hull_meV_per_atom": 21, "cohesive_energy_eV_per_atom": 4.11, "band_gap_eV": 0.0, "states_at_fermi_level_per_eV_per_atom": 0.47, "unenhanced_sommerfeld_coefficient_mJ_per_K2_per_mol_of_atoms": 1.12, "density_g_per_cm3": 7.31, "volume_Å3_per_atom": 17.13, "magnetic_order": "none", "dimensions_of_bonding": 3, "is_polar": false, "nearest_neighbours_Å": {"Cu–Ga": 2.37, "Pd–Ga": 2.47, "Y–Cu": 3.12}, "neighbours": {"Y": "6 Cu (4 at 3.12 and 2 at 3.31 Å), 8 Ga (4 at 3.14 and 4 at 3.24 Å) and 2 Pd at 3.31 Å", "Pd": "4 Ga at 2.47 Å, 4 Cu at 2.89 Å and 4 Y at 3.31 Å [distorted cuboctahedron]", "Cu1": "4 Ga at 2.47 Å, 4 Pd at 2.89 Å and 4 Y at 3.31 Å [distorted cuboctahedron]", "Cu2": "5 Ga (1 at 2.37 and 4 at 2.45 Å) and 4 Y at 3.12 Å", "Ga1 and Ga2": "4 Cu at 2.45 Å, 4 Ga at 2.89 Å and 4 Y at 3.24 Å [distorted cuboctahedron]", "Ga3": "3 Cu (1 at 2.37 and 2 at 2.47 Å), 2 Pd at 2.47 Å and 4 Y at 3.14 Å"}, "shortest_distances_of_other_pairs_Å": {"Cu–Cu": 3.96}, "lowest_mixture_of_other_formulas": [{"formula": "YCu3Ga2", "space_group": "Cmmm", "share_of_atoms": 0.6, "formation_energy_eV_per_atom": -0.417, "structure_is_by_analogy": true}, {"formula": "YPdGa2", "space_group": "Cmcm", "share_of_atoms": 0.4, "formation_energy_eV_per_atom": -0.857, "structure_is_from": "the Materials Project"}], "energy_above_that_mixture_meV_per_atom": 21}, "notes_on_the_results": {"notes": ["No lower state came from starting with parallel or opposed spins."]}, "run_times": {"relaxation_and_ground_state": ["The learned potential PET-MAD, first guess at the structure, which DFT may not use (10 atoms): 12 s on 4 vCPUs (AMD EPYC).", "r²SCAN single point, 10 runs: from 13 s (10 atoms, 196 k-points, light settings) to 54 s (20 atoms, 98 k-points, spin-polarised, light settings) on 4 vCPUs (AMD EPYC), summing to 4.6 min.", "r²SCAN single point, 2 runs (20 atoms, 108 k-points, spin-polarised, light settings): 23 to 27 s each on 16 vCPUs (AMD EPYC).", "r²SCAN relaxation, 2 runs (10 atoms): 15 s (256 k-points, 8 steps) and 16 s (576 k-points, 5 steps) on 16 vCPUs (AMD EPYC).", "r²SCAN single point with band energies (10 atoms, 256 k-points, bands at 148 k-points): 30 s on 16 vCPUs (AMD EPYC).", "Together these used 49 vCPU-minutes."]}}